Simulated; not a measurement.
{"formula": "SrCaCu4Ge2", "space_group": "P-6m2", "property": "Bader charges", "method": {"name": "r²SCAN, with Bader's analysis of the density", "program": "our DFT code", "known_error": "In our tests on over 100 crystals, our DFT code's and VASP's mean charges of an element differed by 0.01 e in the median, and by about 0.3 e at most, in perchlorates, where our DFT code's match a calculation with all the electrons."}, "notes": ["A Bader charge is not an oxidation state: in a salt it's usually smaller, and in an alloy it also counts how the atoms share the space.", "Our own script averages the atoms' charges, and gives any maximum of the density on a bond between two like atoms of a non-metal or metalloid to those atoms.", "Electrons between the atoms, as in an electride, count as an atom's unless the density has a maximum there."], "values": {"mean_charges_e": {"Sr": 1.37, "Ca": 1.41, "Cu": -0.37, "Ge": -0.65}, "mean_basin_volumes_Å3": {"Sr": 20.4, "Ca": 14.9, "Cu": 17.8, "Ge": 24.1}}, "structure": {"cell": {"a": 4.182, "c": 10.226}, "sites": [["Sr", "1a", 0, 0, 0], ["Ca", "1d", "1/3", "2/3", 0.5], ["Cu", "2g", 0, 0, 0.3045], ["Cu", "2h", "1/3", "2/3", 0.2191], ["Ge", "2i", "2/3", "1/3", 0.2537]], "relaxed_in": "r²SCAN", "starting_structure": "a calculated one from the Open Quantum Materials Database"}, "ground_state": {"method": "r²SCAN", "program": "our DFT code", "energy_above_hull_meV_per_atom": 76, "magnetic_order": "none"}, "run_times": {"this_property": ["Our DFT code, r²SCAN single point with Bader charges (8 atoms, 720 k-points): 35 s on 4 vCPUs (AMD EPYC)."]}}